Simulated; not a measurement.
{"series": "K through openings in monolayer 1T-PtSe₂", "what_changes": "the opening", "about": "These values are gathered from the members' own records, and the series may have further members that aren't given here. A pair of members is compared in the methods that have both. The methods disagree on it if two put it in opposite orders, each by more than any stated margin, and it's otherwise too close to tell if one is within that margin. Signs are counted likewise. A percentage is null where the mean size is within the margin. Agreement between methods doesn't show that they're right.", "quantities": [{"quantity": "the barrier for one neutral atom to pass through, from where it lands on the upper face (0 where it falls into the opening; a low one can hide a deep trap, as it leaves out the energy to get away), in eV", "methods_and_checks": ["Plane-wave PAW DFT in our DFT code, on a neutral, free-standing sheet. r²SCAN+rVV10 (in TaS₂ and NbS₂, rev-vdW-DF2) relaxed the minima and paths, which the learned potential PET-MAD-S 1.6 proposed, and the other functionals are single points at its structures. The barriers are unchecked, as we found no measured one for a metal's passage through a known opening. Against related measurements, mostly on supported sheets or bulk crystals, r²SCAN+rVV10 missed two of our marks. Taking a top under the free atom's energy plus 0.3 eV as passable, it gave 4 of 5 reported outcomes (3 of them inferred with DFT's help), but not the only one that was blocked, Au at bilayer silica. For K on graphene it gave a binding 46% (0.46 eV) stronger, and a height just over 7% lower, than those on graphite, against marks of 25% and 7%. It met our marks on 6 bond lengths in graphene's holes (1.2% off on average; 4 are EXAFS fits of N-doped carbon powders) and on adatoms' sites and magnetism (5 of 6 right, but not Co's site). The search can miss a lower path or minimum. A second one, with other random starts and twice the effort, moved 5 of 58 random cases' barriers by over 0.1 eV: one down by 0.4 eV (53%), and four up by 8 to 14%. Another learned potential led DFT to a barrier over 0.1 eV lower in 2 of 27 (by 4 to 5%), and to such a deeper minimum in 1 of 28 (by 7% of its binding). Cells about twice as large moved 10 barriers by 0.05 eV on average (1.5% of their mean, but 45% of the smallest), and their binding energies by up to 7%, though the cases that depend most on the k-mesh weren't among them. In 4 cases VASP, on the same structures, differed by up to 0.02 eV in the barrier (at most 8%) and up to 0.13 eV in the binding energy (29% of that one)."], "members": [{"member": "no defect", "note": "The finer k-mesh moved r²SCAN+rVV10's barrier from 4.61 to 4.90 eV, so it probably depends on the cell's size too. On that mesh the guest leaves a band partly filled, which at this coverage costs an energy that a lone atom wouldn't pay.", "r²SCAN+rVV10": 4.9, "HSE06+rVV10": 4.9, "rev-vdW-DF2": 4.42, "RPBE": 4.32}, {"member": "one Pt vacancy", "r²SCAN+rVV10": 1.31, "HSE06+rVV10": 1.29, "rev-vdW-DF2": 1.17, "RPBE": 1.11}, {"member": "one Se vacancy in the upper face", "note": "The finer k-mesh moved r²SCAN+rVV10's barrier from 4.10 to 4.37 eV, so it probably depends on the cell's size too.", "r²SCAN+rVV10": 4.37, "HSE06+rVV10": 4.52, "rev-vdW-DF2": 3.9, "RPBE": 4.04}, {"member": "two Se vacancies, one in each face and as close as they can be", "r²SCAN+rVV10": 2.54, "HSE06+rVV10": 2.41, "rev-vdW-DF2": 2.52, "RPBE": 2.72}], "agreement": {"margin": 0.1, "all methods": {"on_each_member's_sign": {"agree": 4, "disagree": 0}, "on_each_pair's_order": {"agree": 6, "disagree": 0}}, "HSE06+rVV10 against r²SCAN+rVV10": {"on_each_member's_sign": {"agree": 4, "disagree": 0}, "on_each_pair's_order": {"agree": 6, "disagree": 0}, "mean_difference": 0.0, "mean_absolute_difference_as_percent_of_the_mean_size": 2.3, "mean_absolute_difference_in_changes_between_members_as_percent_of_their_mean_size": 6.8}, "rev-vdW-DF2 against r²SCAN+rVV10": {"on_each_member's_sign": {"agree": 4, "disagree": 0}, "on_each_pair's_order": {"agree": 6, "disagree": 0}, "mean_difference": -0.278, "mean_absolute_difference_as_percent_of_the_mean_size": 8.5, "mean_absolute_difference_in_changes_between_members_as_percent_of_their_mean_size": 13.6}, "RPBE against r²SCAN+rVV10": {"on_each_member's_sign": {"agree": 4, "disagree": 0}, "on_each_pair's_order": {"agree": 6, "disagree": 0}, "mean_difference": -0.232, "mean_absolute_difference_as_percent_of_the_mean_size": 9.8, "mean_absolute_difference_in_changes_between_members_as_percent_of_their_mean_size": 19.1}}}, {"quantity": "the atom's binding energy in the deepest minimum that was found at the opening with the sheet's atoms in their places, from the free atom (positive where it binds), in eV", "methods_and_checks": ["Plane-wave PAW DFT in our DFT code, on a neutral, free-standing sheet. r²SCAN+rVV10 (in TaS₂ and NbS₂, rev-vdW-DF2) relaxed the minima and paths, which the learned potential PET-MAD-S 1.6 proposed, and the other functionals are single points at its structures. The barriers are unchecked, as we found no measured one for a metal's passage through a known opening. Against related measurements, mostly on supported sheets or bulk crystals, r²SCAN+rVV10 missed two of our marks. Taking a top under the free atom's energy plus 0.3 eV as passable, it gave 4 of 5 reported outcomes (3 of them inferred with DFT's help), but not the only one that was blocked, Au at bilayer silica. For K on graphene it gave a binding 46% (0.46 eV) stronger, and a height just over 7% lower, than those on graphite, against marks of 25% and 7%. It met our marks on 6 bond lengths in graphene's holes (1.2% off on average; 4 are EXAFS fits of N-doped carbon powders) and on adatoms' sites and magnetism (5 of 6 right, but not Co's site). The search can miss a lower path or minimum. A second one, with other random starts and twice the effort, moved 5 of 58 random cases' barriers by over 0.1 eV: one down by 0.4 eV (53%), and four up by 8 to 14%. Another learned potential led DFT to a barrier over 0.1 eV lower in 2 of 27 (by 4 to 5%), and to such a deeper minimum in 1 of 28 (by 7% of its binding). Cells about twice as large moved 10 barriers by 0.05 eV on average (1.5% of their mean, but 45% of the smallest), and their binding energies by up to 7%, though the cases that depend most on the k-mesh weren't among them. In 4 cases VASP, on the same structures, differed by up to 0.02 eV in the barrier (at most 8%) and up to 0.13 eV in the binding energy (29% of that one)."], "members": [{"member": "no defect", "note": "The finer k-mesh moved r²SCAN+rVV10's barrier from 4.61 to 4.90 eV, so it probably depends on the cell's size too. On that mesh the guest leaves a band partly filled, which at this coverage costs an energy that a lone atom wouldn't pay.", "r²SCAN+rVV10": 2.03, "HSE06+rVV10": 1.93, "rev-vdW-DF2": 1.79, "RPBE": 1.44}, {"member": "one Pt vacancy", "r²SCAN+rVV10": 2.98, "HSE06+rVV10": 2.97, "rev-vdW-DF2": 2.58, "RPBE": 2.19}, {"member": "one Se vacancy in the upper face", "note": "The finer k-mesh moved r²SCAN+rVV10's barrier from 4.10 to 4.37 eV, so it probably depends on the cell's size too.", "r²SCAN+rVV10": 3.0, "HSE06+rVV10": 2.99, "rev-vdW-DF2": 2.62, "RPBE": 2.23}, {"member": "two Se vacancies, one in each face and as close as they can be", "r²SCAN+rVV10": 3.19, "HSE06+rVV10": 3.21, "rev-vdW-DF2": 2.8, "RPBE": 2.43}], "agreement": {"margin": 0.1, "all methods": {"on_each_member's_sign": {"agree": 4, "disagree": 0}, "on_each_pair's_order": {"agree": 5, "disagree": 0, "too_close_to_tell": 1}}, "HSE06+rVV10 against r²SCAN+rVV10": {"on_each_member's_sign": {"agree": 4, "disagree": 0}, "on_each_pair's_order": {"agree": 5, "disagree": 0, "too_close_to_tell": 1}, "mean_difference": -0.025, "mean_absolute_difference_as_percent_of_the_mean_size": 1.2, "mean_absolute_difference_in_changes_between_members_as_percent_of_their_mean_size": 10.3}, "rev-vdW-DF2 against r²SCAN+rVV10": {"on_each_member's_sign": {"agree": 4, "disagree": 0}, "on_each_pair's_order": {"agree": 5, "disagree": 0, "too_close_to_tell": 1}, "mean_difference": -0.352, "mean_absolute_difference_as_percent_of_the_mean_size": 12.6, "mean_absolute_difference_in_changes_between_members_as_percent_of_their_mean_size": 14.0}, "RPBE against r²SCAN+rVV10": {"on_each_member's_sign": {"agree": 4, "disagree": 0}, "on_each_pair's_order": {"agree": 5, "disagree": 0, "too_close_to_tell": 1}, "mean_difference": -0.727, "mean_absolute_difference_as_percent_of_the_mean_size": 26.0, "mean_absolute_difference_in_changes_between_members_as_percent_of_their_mean_size": 17.4}}}]}